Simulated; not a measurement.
{"formula": "BaLa3S4", "space_group": "P6_3/mmc", "property": "electric field gradients and quadrupole couplings", "method": {"name": "r²SCAN+rVV10", "program": "dft", "known_error": "In our tests on 74 crystals, 83 quadrupole couplings of various elements lay typically 10% from the measured ones, and within 25% four times in five, though small ones can be far off."}, "notes": ["The gradients are for atoms at rest. Vzz is the tensor's principal value of largest size. A coupling is the size of eQVzz/h, for the isotope's tabulated quadrupole moment Q (Stone, IAEA, INDC(NDS)-0833, 2021). A site's number counts its element's sites in the structure's order."], "caution": "Some of these results are doubtful; see the notes after them.", "values": {"sites": {"Ba": {"Vzz_1e21_V_per_m2": -9.18, "asymmetry": 0.0, "isotope": "137Ba", "quadrupole_coupling_size_MHz": 52.4, "highest_NQR_line_MHz": 26.2}, "La1": {"Vzz_1e21_V_per_m2": 0.94, "asymmetry": 0.0, "Vzz_axis": "along c", "isotope": "139La", "quadrupole_coupling_size_MHz": 4.7, "highest_NQR_line_MHz": 1.01}, "La2": {"Vzz_1e21_V_per_m2": 0.88, "asymmetry": 0.0, "Vzz_axis": "along c", "isotope": "139La", "quadrupole_coupling_size_MHz": 4.41, "highest_NQR_line_MHz": 0.944}, "S1": {"Vzz_1e21_V_per_m2": -0.05, "asymmetry": 0.0, "isotope": "33S", "quadrupole_coupling_size_MHz": 0.086, "highest_NQR_line_MHz": 0.043}, "S2": {"Vzz_1e21_V_per_m2": -0.08, "asymmetry": 0.0, "isotope": "33S", "quadrupole_coupling_size_MHz": 0.13, "highest_NQR_line_MHz": 0.065}}}, "structure": {"cell": {"a": 4.194, "c": 28.05}, "sites": [["Ba", "2c", "1/3", "2/3", 0.25], ["La", "2a", 0, 0, 0], ["La", "4f", "1/3", "2/3", 0.6184], ["S", "4e", 0, 0, 0.1786], ["S", "4f", "1/3", "2/3", 0.0597]], "relaxed_in": "r²SCAN+rVV10", "starting_structure": "a calculated one from the Alexandria database"}, "ground_state": {"method": "r²SCAN+rVV10", "program": "dft", "energy_above_hull_meV_per_atom": 26, "magnetic_order": "none"}, "notes_on_the_results": {"notes": ["At Ba, S1 and S2, a coarser mesh of k-points may change the gradient by up to a quarter, or by 0.04 × 10²¹ V/m² where it is small."]}, "run_times": {"this_property": ["r²SCAN+rVV10 single point with electric field gradients, 2 runs (16 atoms): 14 s (288 k-points) and 16 s (675 k-points) on 16 vCPUs (AMD EPYC)."]}}